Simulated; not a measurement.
{"step": "ScCp2Cl* → Sc(cyclo[CCHCHCHCH])CpCl* + H*", "covered_by": "Al*, 31 in the cell, or 15.3 a nm²", "abbreviations": {"Cp": "cyclopentadienyl, C5H5"}, "face": "Al₃Sc(111)", "about": "Part of a network of reactions for the thermal atomic layer deposition of Al3Sc on itself. The slab was cut from the crystal at rev-vdW-DF2's lattice (a = 4.094 Å), and is 7.3 Å thick, with its lowest 50% of atoms held and Al and Sc outermost. In rev-vdW-DF2 it had the lowest surface energy of 9 endings of 5 low-index faces that aren't polar, each in its smallest cell, at chemical potentials midway between those of the film's equilibria with its two neighbouring solids. In rev-vdW-DF2's tests of this slab with Cl, CO and an adatom, a finer k-mesh than the energies' moved an energy of adsorption by up to 0.03 eV (2.3%), a wider cell (where the site was the same) by 0.04 eV (2.8%), and more held layers by 0.11 eV (7.6%), where the percentages are of those energies' mean size.", "method": "Plane-wave PAW DFT in our DFT code. rev-vdW-DF2 made the structures and vibrations, from starts that learned potentials proposed, and r²SCAN+rVV10, optB88-vdW and RPBE are single points on those structures. optB88-vdW is close kin to rev-vdW-DF2, so their agreement shows little. RPBE has no dispersion, so it binds large fragments too weakly, to the slab and to each other. A star marks what is adsorbed. Energies are electronic, with no zero-point energy unless they say so. PET-MAD ran with D3 dispersion. The slab is Al84Sc28, with its lowest 56 atoms held, in a cell of 2.03 nm² by 30 Å, with a dipole correction. Its k-mesh is 2×2 shifted for structures and 2×2 shifted for energies, which are extrapolated from a Gaussian smearing of 0.2 eV. Each energy had a search for lower electronic states. rev-vdW-DF2's also tested for a magnet, and the other methods have spin only where it found one. In a bond or a structure the slab's atoms are marked (s) and the layer's (l), and z is from the slab's highest atom under the layer alone. Atoms count as bonded within 1.22 times the sum of their covalent radii plus 0.1 Å, and hollows of different stacking aren't told apart. Wavenumbers are with the slab held still, so by the reduced mass the stretch of a bond to one of its atoms is too low, by up to about half where that atom is much the lighter. The layer is held still too, so the stretch of a heavy atom's bond to one of its light atoms can be several times too low. The layer serves as the surface. Its atoms stay near their places in the lowest arrangement found in which all touch the slab, and none of the slab's moves by over about 1.8 Å. Each energy is taken against that layer alone. Whatever the equation names is added to the whole layer. Whether such a layer would form, or last at a process's temperature, isn't tested here. Each reactant and product is at its lowest found, in a cell of its own with the whole layer.", "the_layer_alone_in_rev-vdW-DF2": {"copies_by_their_bonds": {"Al to 2 Al and 1 Sc": 12, "Al to 2 Al": 6, "Al to 1 Al": 6, "Al to 1 Al and 1 Sc": 6, "Al to 1 Sc": 1}, "contacts_of_bonding_length_between_copies": {"Al–Al": 93}}, "search": "The learned potential PET-MAD began 18 scans and 40 guesses with the bonds half made, and refined the lowest. DFT tried 3 of its lowest paths, and a lower one may exist. Moves between sites are taken to be faster than the step.", "known_errors": ["Against 15 barriers of small molecules on Ru, Rh, Ir and NiAl, derived from measurements (three are those of functionals that match molecular beams, one of them RPBE), the mean absolute error was 0.41 eV (46% of the mean size) in rev-vdW-DF2, 0.50 (55%) in r²SCAN+rVV10, 0.35 (39%) in optB88-vdW and 0.16 (18%) in RPBE. On average rev-vdW-DF2 put the 7 from the gas 0.56 eV (77%) too low, the 5 splittings on the surface 0.29 eV (31%) too low and the 3 recombinations 0.28 eV (22%) too high. In rev-vdW-DF2, 29 differences between them of over 0.2 eV (0.87 on average) were 58% off, and 86% had the right sign. So rev-vdW-DF2 missed our pass mark (0.2 eV and 25%, with differences under 50% off and 85% right in sign). RPBE met it. Trends between faces are barely tested. No measured case had a halogen, a precursor or a large ligand, or was on Mo or a silicide.", "In all 26 whole reactions that were checked against tabulated enthalpies (of metal halides, carbonyls and RuO₄), all four methods put the way from the gaseous precursor to the film too far uphill, by a mean 1.6 to 1.9 eV a molecule (47% to 57% of the mean size). Their spread doesn't show this error, and how it's shared among the steps is unknown.", "That check is of clean faces. Among spectators only two values were checked, water's binding among O on Ru and CO's barrier to burning among O on Rh (with 0.44 of a layer, against the measured 0.5), and the mean absolute error was 0.18 eV (20% of the mean size) in rev-vdW-DF2, 0.33 (37%) in r²SCAN+rVV10, 0.18 (21%) in optB88-vdW and 0.27 (30%) in RPBE. These are too few for a pass.", "A lower arrangement may exist. A fragment that is no step's reactant has seldom had such a start.", "Of 161 random states and tops on covered faces, a search twice as long from another seed found one lower by over 0.1 eV for 29 (18%), by 1.12 eV at most, and only a higher one for 25. It found one for 1 of the 2 that had none.", "In 14 random cases with no spin in the narrower cells, VASP's r²SCAN+rVV10 gave the saddles' heights over their two ends within 0.008 eV of this program's on average (1.0% of their mean size), and 0.04 eV at worst."], "outcome": "The top is a saddle that was converged on DFT's forces, with a negative curvature along its mode. DFT relaxations from its two sides gave the structures before and after it. Those could stop at 0.05 eV/Å, so either may be a shelf and no true minimum.", "top_above_the_reactants_eV": {"covered": {"rev-vdW-DF2": 1.41, "r²SCAN+rVV10": 1.37, "optB88-vdW": 1.55, "RPBE": 1.55, "range": "0.18 eV, 12% of their mean size (0.18 eV without RPBE)"}, "clean": {"rev-vdW-DF2": 0.59, "r²SCAN+rVV10": 0.58, "optB88-vdW": 0.68, "RPBE": 1.12}}, "top_above_the_free_molecule_eV": {"covered": {"rev-vdW-DF2": -0.28, "r²SCAN+rVV10": -0.2, "optB88-vdW": -0.37, "RPBE": 1.06, "range": "1.43 eV, 299% of their mean size (0.17 eV without RPBE)", "signs": "differ, but only by RPBE's"}, "clean": {"rev-vdW-DF2": -0.81, "r²SCAN+rVV10": -0.83, "optB88-vdW": -0.83, "RPBE": 0.96}}, "rise_of_the_top_from_the_clean_face_eV": {"rev-vdW-DF2": 0.53, "r²SCAN+rVV10": 0.63, "optB88-vdW": 0.46, "RPBE": 0.1, "range": "0.53 eV, 123% of their mean size (0.17 eV without RPBE)", "signs": "agree"}, "rates": {"about": "By transition-state theory, at kT/h over the highest in free energy of the top and the two sides, with no tunnelling, diffusion or count of equivalent paths. Where two fragments meet, a constant is per site, and is to be multiplied by both coverages. The adsorbate's atoms vibrate harmonically on a rigid slab, with imaginary modes and those under 50 cm⁻¹ raised to that, which understates the entropy of what is loosely bound. They leave out the layer's own vibrations and the entropy of its arrangements. The products apart have no energy here, so no rise to them is counted.", "°C": [200, 300, 400], "forward": {"rev-vdW-DF2_zero_point_change_to_the_top_eV": -0.21, "rev-vdW-DF2_prefactor_over_the_top_at_300_°C_per_s": "1.4e+12", "log10_rate_constant_per_s": {"rev-vdW-DF2": [-0.7, 1.6, 3.3], "r²SCAN+rVV10": [-0.2, 2.0, 3.6], "optB88-vdW": [-2.2, 0.4, 2.2], "RPBE": [-2.2, 0.4, 2.2], "range": [2.0, 1.6, 1.4], "range_without_RPBE": [2.0, 1.6, 1.4]}}, "from_the_gas": {"about": "Of an ideal gas that is trapped at every collision, and then either leaves or takes this step, on 15 sites a nm².", "collisions_per_site_and_s_at_10_Pa": [5600.0, 5100.0, 4700.0], "log10_chance_per_collision": {"rev-vdW-DF2": [-1.1, -1.7, -2.1], "r²SCAN+rVV10": [-1.9, -2.4, -2.7], "optB88-vdW": [-0.3, -0.9, -1.4], "RPBE": [-15.3, -13.5, -12.1], "range": [15.0, 12.6, 10.7], "range_without_RPBE": [1.6, 1.5, 1.3]}}}, "in_rev-vdW-DF2": {"apart": {"ScCp2Cl*": "Sc to 1 Al; Cl to 1 Al"}, "along_the_path": {"before": {"eV_against_the_top_on_the_structures_mesh": -1.26, "parting_C16–H17_Å": 1.09, "bonded": "Sc to 1 Al; Cl to 1 Al"}, "top": {"eV_against_the_top_on_the_structures_mesh": 0.0, "parting_C16–H17_Å": 1.52, "bonded": "Sc to 2 Al; C to 1 Al; H to 2 Al; Cl to 1 Al"}, "after": {"eV_against_the_top_on_the_structures_mesh": -0.79, "parting_C16–H17_Å": 2.69, "bonded": "C to 1 Al; H to 2 Al; Cl to 1 Al"}}, "at_the_top": {"bonds_to_the_slab_Å": {"Sc1–Al(l)": [3.25, 3.37], "C16–Al(l)": [2.03], "H17–Al(l)": [1.95, 1.98], "Cl22–Al(l)": [2.34]}, "own_bonds_Å": {"Sc1–C2": 2.48, "Sc1–C4": 2.5, "C2–C4": 1.42, "Sc1–C6": 2.49, "C4–C6": 1.42, "Sc1–C8": 2.46, "C6–C8": 1.42, "Sc1–C10": 2.45, "C2–C10": 1.42, "C8–C10": 1.42, "Sc1–C12": 2.52, "Sc1–C14": 2.45, "C12–C14": 1.41, "Sc1–C16": 2.42, "C14–C16": 1.45, "Sc1–C18": 2.47, "C16–C18": 1.44, "Sc1–C20": 2.52, "C12–C20": 1.42, "C18–C20": 1.41, "Sc1–Cl22": 2.57}, "bader_charge_e": -1.18, "bader_charges_e": {"Sc1": 1.65, "C2": -0.14, "C4": -0.15, "C6": -0.17, "C8": -0.15, "C10": -0.16, "C12": -0.12, "C14": -0.17, "C16": -0.7, "C18": -0.14, "C20": -0.14, "Cl22": -0.81}, "work_function_eV": {"the_layer_alone": 4.22, "with_it": 3.79}, "wavenumbers_cm-1": "1239i 37 44 49 64 75 114 127 136 153 195 210 221 239 257 296 302 337 396 540 588 601 603 629 768 773 779 781 785 831 832 836 836 850 872 879 883 926 1003 1008 1013 1034 1048 1051 1054 1119 1123 1169 1246 1283 1348 1354 1358 1404 1408 1423 1427 3092 3097 3113 3114 3125 3127 3135 3137 3146", "structure_Å": "Sc1 0.00 0.00 5.95; C2 0.26 2.06 7.30; H3 -0.63 2.51 7.73; C4 0.81 2.36 6.03; H5 0.43 3.09 5.32; C6 1.96 1.53 5.85; H7 2.62 1.54 4.98; C8 2.10 0.72 6.99; H9 2.89 -0.01 7.16; C10 1.05 1.04 7.90; H11 0.89 0.60 8.88; C12 0.59 -2.07 7.25; H13 1.31 -2.04 8.06; C14 0.87 -2.29 5.89; H15 1.86 -2.45 5.46; C16 -0.37 -2.25 5.14; H17 -0.67 -3.38 4.18; C18 -1.40 -2.02 6.12; H19 -2.46 -1.93 5.89; C20 -0.82 -1.89 7.39; H21 -1.35 -1.70 8.33; Cl22 -2.32 1.02 5.52; Al(l) -0.45 -1.68 3.19; Al(l) 0.60 0.77 2.72; Al(l) -1.54 -4.33 2.71; Al(l) -2.18 0.63 3.22"}}, "notes": ["ScCp2Cl* is bound differently on the clean face (Cl to 1 Sc), so the two faces' values are of unlike states."], "doubts": ["Some of these results are doubtful; see the notes after them."], "notes_on_the_results": {"doubts": ["ScCp2Cl* moves distant atoms of the slab or the layer by up to 0.83 Å, so its energy may include a change of the face itself.", "The top moves an atom of the slab or the layer by 0.88 Å, so it doesn't simply lie on the face as that was cut."]}, "run_times": ["a search for a fragment's layers with the learned potential PET-MAD (147 atoms): 6,110 s on 16 vCPUs (AMD EPYC).", "anneals by molecular dynamics, and relaxations with a learned potential, and not DFT, 2 runs (143 to 144 atoms): 109 to 143 s each on one shared H100.", "relaxations with a learned potential, and not DFT, 2 runs (143 to 144 atoms): 2 s each on one shared H100.", "rev-vdW-DF2 relaxation of a slab in our DFT code, 8 runs (143 to 144 atoms): 79 to 552 s each on 16 vCPUs (AMD EPYC, Intel Xeon).", "rev-vdW-DF2 single point on a slab in our DFT code, with a search for lower electronic states, 4 runs (143 to 165 atoms): 38 to 552 s each on 16 vCPUs (AMD EPYC, Intel Xeon).", "a search for a fragment's poses with the learned potential PET-MAD (165 atoms): 4,156 s on 16 vCPUs (Intel Xeon).", "a search for a step's saddles with the learned potential PET-MAD (165 atoms): 1,395 s on 16 vCPUs (AMD EPYC).", "rev-vdW-DF2 search for a saddle and its ends in our DFT code, with the learned potential PET-MAD choosing the steps (165 atoms): 5,445 s on 16 vCPUs (Intel Xeon).", "r²SCAN+rVV10 single point on a slab in our DFT code, with a search for lower electronic states, 2 runs (143 to 165 atoms): 131 to 152 s each on 16 vCPUs (AMD EPYC).", "optB88-vdW single point on a slab in our DFT code, with a search for lower electronic states, 2 runs (143 to 165 atoms): 52 to 146 s each on 16 vCPUs (AMD EPYC, Intel Xeon).", "RPBE single point on a slab in our DFT code, with a search for lower electronic states, 2 runs (143 to 165 atoms): 35 to 101 s each on 16 vCPUs (AMD EPYC, Intel Xeon).", "rev-vdW-DF2 force constants of an adsorbate by finite differences in our DFT code, 4 runs (165 atoms): 865 to 1,192 s each on 16 vCPUs (AMD EPYC)."]}